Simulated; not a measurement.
{"title": "Infrared bands before and after a step. First ligand exchange, on hydroxylated bixbyite In₂O₃(111), with 3.4 bridging OH per nm²: HfCl₄ binds at O–H and loses Cl as HCl", "sort": "first ligand exchange", "process": "Steps of this sort occur in a precursor's half-cycle of atomic layer deposition. These molecules and this surface are one of many combinations that were calculated for comparison, and need not be a working process.", "equation": "O–H* + HfCl₄ → O–HfCl₃* + HCl", "notation": "A star marks what is bound to the surface.", "surface": "hydroxylated bixbyite In₂O₃(111), with 3.4 bridging OH per nm²", "molecules": ["HfCl₄, hafnium tetrachloride", "HCl, hydrogen chloride"], "series": [{"series": "on several surfaces: HfCl₄ binds at X–H and loses Cl as HCl", "what_changes": "the surface", "here": "hydroxylated bixbyite In₂O₃(111), with 3.4 bridging OH per nm²"}, {"series": "on hydroxylated bixbyite In₂O₃(111), with 3.4 bridging OH per nm²: MCl₄ binds at O–H and loses Cl as HCl", "what_changes": "the central atom M", "here": "Hf"}, {"series": "on hydroxylated bixbyite In₂O₃(111), with 3.4 bridging OH per nm²: HfL₄ binds at O–H and loses L as HL", "what_changes": "the ligand L", "here": "Cl"}], "method": {"structures": "The slab was cut from the bulk crystal, with 3 trilayers, of which the lowest is held. Water was split on it, at places that were sought with the learned potential PET-MAD and ranked in r²SCAN+rVV10. Its back has the same ending, which is held too. The cell has r²SCAN+rVV10's own lattice constants. A learned potential (or in a few steps a rule) proposed the step's product, and r²SCAN+rVV10 in our DFT code relaxed it and the surface before the step. Lower forms may exist. The periodic cell is 14.32 by 14.32 Å at 120°, with about 10 Å of vacuum along z. For this record each method relaxed all but the 49 held atoms again, in that same cell, by our quasi-Newton optimiser on VASP's forces, to 0.015 eV/Å unless a doubt says otherwise.", "dft": "Plane-wave PAW DFT in VASP 6.6.1, with a cutoff of 520 eV, the Γ point alone, Gaussian smearing of 0.01 eV, a dipole correction, and no spin unless a note says so. A value is r²SCAN+rVV10's unless it names another method.", "vibrations": "Each method's force constants are from central differences of its forces, at ±0.03 Å, or ±0.015 Å for an H on C, N, O, F or another H. Only the atoms whose positions are listed move: the added and the reacting groups, some other groups whose bond to H the step stretches, shortens or turns, and some of the atoms that hold them. The others are held in place, and atoms that a translation of the slab relates share their constants.", "bands": "A band gathers nearby modes with one assignment, and gives their summed intensity and their mean wavenumber, weighted by the intensities of r²SCAN+rVV10's modes. Another method's modes, and those with every moving H replaced by D, are matched by overlap, and left out where that is poor. Modes under 300 cm⁻¹ aren't given, nor the slab's own, nor most that are dark because like groups move out of phase. A band's coupling is the kinetic energy that the held neighbours would have as free masses, as a share of its own. It's stated from 4%, where the band is less sure, and the band is left out from 8%, or from 30% for a ligand's own motion. Some that are given still lie among the slab's own phonons, and would mix with them.", "assignments": "Our code makes the assignments, by each bond's share of the potential energy and the bends' kinetic energies. Shares are rough for bends, and for bonds in a ring or a bridge, so a name with a share under half is unsure too. “On” lists a group's bonded neighbours, and a dash says nothing of a bond's order. Symmetric and antisymmetric compare a bridge's bonds to like atoms, and otherwise the like bonds of the atom that is named first. A group is called hydrogen-bonded if its H points towards a C, N, O or F within 2.2 Å, and weakly so within 2.6 Å. Those limits are 2.3 and 2.9 Å for a heavier chalcogen or halogen, and 1.8 and 2.05 Å for a hydride. A force constant is the Cartesian one between the bond's two atoms, along the bond, and not a valence one.", "intensities": "An intensity is the usual double-harmonic one, per mole of cells, for only the named directions of the field. The normal one is from the slope of the whole cell's dipole, so it includes the slab's screening, and is that for a field in the vacuum. That slope is found from the forces in fields of ±0.1 V/Å in PBEsol, and otherwise from the displacements. The in-plane one sums both directions, from PBEsol's Born charges by perturbation theory, with no dipole correction. These are rough on so few k-points, and what their sum misses zero by is taken off the slab's own heavy atoms.", "anharmonicity": "“With anharmonicity” is an estimate for stretches of H, which takes each bond as a Morse oscillator whose exponent is from DFT's forces at ±0.06 Å, with one exponent for all of a carbon's H. It's rough for hydrogen-bonded groups."}, "known_errors": ["Against 27 measured bands of groups on oxides and nitrides, mostly as powders or films, r²SCAN+rVV10's wavenumbers (with anharmonicity for stretches of H, and otherwise harmonic) are a median 1.5% off, or 27 cm⁻¹, with 11 too high. 25 are within 6%, and the worst is 9% off. Of 24 differences of 20 cm⁻¹ or more between like bands, 19 have the right sign, and their median error is 60%. 2 more measured bands couldn't be matched with a calculated one. 1 hadn't finished, and couldn't turn the verdict. That missed our marks, which were a median of 2.5%, nine in ten within 6%, four signs in five, and differences to 50%.", "Intensities weren't checked on surfaces. In 21 measured bands of 8 small gases, r²SCAN+rVV10's are a median 18% off, and lie between 0.7 and 1.6 times the measured ones, which are themselves unsure by 10 to 20%.", "The former's intensities of over 10 km/mol changed by a median of under 1% (at most 87%).", "The former's intensities of over 10 km/mol changed by a median 3% (at most 25%).", "Wavenumbers are unscaled, and are for this one structure at rest, with its periodic images moving in phase. Overtones, Fermi resonances, line widths, temperature, other conformers and sites, and coupling to groups that are held are all left out."], "doubts": ["Some of these results are doubtful; see the notes after them."], "before_the_step": {"moving_atoms": "H₄O₄", "modes_given": "11 of 24", "bands": [{"assignment": "O–H stretch of OH on two In", "at": "O130", "modes": 1, "harmonic_per_cm": {"r²SCAN+rVV10": 3801, "rev-vdW-DF2": 3669, "PBEsol": 3702}, "with_anharmonicity_per_cm": 3614, "harmonic_with_D_per_cm": 2768, "in_plane_intensity_km_per_mol": {"PBEsol": 0.4}, "bond_Å": {"r²SCAN+rVV10": 0.962, "rev-vdW-DF2": 0.973, "PBEsol": 0.973}, "force_constant_eV_per_Å2": 50.1}, {"assignment": "O–H stretch of OH on three In", "at": "O127 O128 O129", "modes": 3, "harmonic_per_cm": {"r²SCAN+rVV10": 3784, "rev-vdW-DF2": 3654, "PBEsol": 3687}, "with_anharmonicity_per_cm": 3598, "harmonic_with_D_per_cm": 2755, "bond_Å": {"r²SCAN+rVV10": 0.964, "rev-vdW-DF2": 0.974, "PBEsol": 0.974}, "force_constant_eV_per_Å2": 49.5}, {"assignment": "bend of OH on two In", "at": "O130", "modes": 1, "harmonic_per_cm": {"r²SCAN+rVV10": 757, "rev-vdW-DF2": 744, "PBEsol": 750}, "harmonic_with_D_per_cm": 567, "normal_intensity_km_per_mol": {"r²SCAN+rVV10": 0.2, "rev-vdW-DF2": 0.1, "PBEsol": 0.2}}, {"assignment": "bend of OH on three In", "at": "O127 O128 O129", "modes": 3, "harmonic_per_cm": {"r²SCAN+rVV10": 644, "rev-vdW-DF2": 639, "PBEsol": 636}, "range_per_cm": [641, 669], "harmonic_with_D_per_cm": 489, "normal_intensity_km_per_mol": {"r²SCAN+rVV10": 0.2, "rev-vdW-DF2": 0.4, "PBEsol": 0.4}}, {"assignment": "bend of OH on three In", "at": "O127 O128 O129", "modes": 3, "harmonic_per_cm": {"r²SCAN+rVV10": 575, "rev-vdW-DF2": 564, "PBEsol": 563}, "range_per_cm": [573, 579], "harmonic_with_D_per_cm": 430}], "strongest_left_out_for_their_coupling": ["symmetric In–O stretch of OH on three In", "symmetric In–O stretch of OH on two In", "antisymmetric In–O stretch of OH on three In"], "agreement": "rev-vdW-DF2's wavenumbers lie a mean 2.3% below r²SCAN+rVV10's, and it agrees on the order of 3 of 3 pairs of bands 20 to 200 cm⁻¹ apart. PBEsol's wavenumbers lie a mean 1.9% below r²SCAN+rVV10's, and it agrees on the order of 3 of 3 pairs of bands 20 to 200 cm⁻¹ apart.", "positions_Å": "O127 0.03 1.94 14.19; O128 -1.70 -0.95 14.19; O129 1.67 -1.00 14.19; O130 -5.23 -0.51 14.48; H133 -0.11 1.95 15.14; H134 -1.64 -1.07 15.14; H135 1.74 -0.88 15.14; H138 -5.30 -0.31 15.42"}, "after_the_step": {"moving_atoms": "HfIn₃H₃O₄Cl₃", "modes_given": "16 of 42", "bands": [{"assignment": "O–H stretch of OH on Hf and In", "at": "O130", "modes": 1, "harmonic_per_cm": {"r²SCAN+rVV10": 3760, "rev-vdW-DF2": 3635, "PBEsol": 3619}, "with_anharmonicity_per_cm": 3573, "harmonic_with_D_per_cm": 2736, "bond_Å": {"r²SCAN+rVV10": 0.965, "rev-vdW-DF2": 0.976, "PBEsol": 0.978}, "force_constant_eV_per_Å2": 48.4}, {"assignment": "O–H stretch of weakly hydrogen-bonded OH on three In", "at": "O127", "modes": 1, "harmonic_per_cm": {"r²SCAN+rVV10": 3647, "rev-vdW-DF2": 3502, "PBEsol": 3436}, "with_anharmonicity_per_cm": 3446, "harmonic_with_D_per_cm": 2656, "bond_Å": {"r²SCAN+rVV10": 0.971, "rev-vdW-DF2": 0.983, "PBEsol": 0.988}, "force_constant_eV_per_Å2": 46.0, "hydrogen_bond": "2.51 Å from H to Cl"}, {"assignment": "O–H stretch of hydrogen-bonded OH on three In", "at": "O129", "modes": 1, "harmonic_per_cm": {"r²SCAN+rVV10": 3561, "rev-vdW-DF2": 3395, "PBEsol": 3307}, "with_anharmonicity_per_cm": 3345, "harmonic_with_D_per_cm": 2594, "bond_Å": {"r²SCAN+rVV10": 0.975, "rev-vdW-DF2": 0.988, "PBEsol": 0.994}, "force_constant_eV_per_Å2": 43.8, "hydrogen_bond": "2.26 Å from H to Cl"}, {"assignment": "bend of OH on Hf and In", "at": "O130", "modes": 1, "harmonic_per_cm": {"r²SCAN+rVV10": 834, "rev-vdW-DF2": 820, "PBEsol": 815}, "harmonic_with_D_per_cm": 617}, {"assignment": "bend of OH on three In", "at": "O129", "modes": 1, "harmonic_per_cm": {"r²SCAN+rVV10": 820, "rev-vdW-DF2": 818, "PBEsol": 853}, "harmonic_with_D_per_cm": 599, "normal_intensity_km_per_mol": {"r²SCAN+rVV10": 0.9, "rev-vdW-DF2": 18, "PBEsol": 0.0}}, {"assignment": "bend of OH on three In", "at": "O127 O129", "modes": 3, "harmonic_per_cm": {"r²SCAN+rVV10": 750, "rev-vdW-DF2": 736, "PBEsol": 774}, "range_per_cm": [720, 771], "by_field_per_cm": {"normal": 745, "in_plane": 750}, "harmonic_with_D_per_cm": 557}, {"assignment": "Hf–O stretch of O on Hf and three In", "at": "O128", "share_percent": 49, "mixed_with": "symmetric In–O stretch of O on Hf and three In (39%)", "modes": 1, "harmonic_per_cm": {"r²SCAN+rVV10": 694, "rev-vdW-DF2": 665, "PBEsol": 673}, "harmonic_with_D_per_cm": 703, "bond_Å": {"r²SCAN+rVV10": 1.939, "rev-vdW-DF2": 1.954, "PBEsol": 1.944}, "force_constant_eV_per_Å2": 19.2}, {"assignment": "bend of OH on Hf and In", "at": "O130", "share_percent": 65, "mixed_with": "Hf–O stretch of OH on Hf and In (23%)", "modes": 1, "harmonic_per_cm": {"r²SCAN+rVV10": 517, "rev-vdW-DF2": 497, "PBEsol": 533}, "harmonic_with_D_per_cm": 446, "normal_intensity_km_per_mol": {"r²SCAN+rVV10": 0.1, "rev-vdW-DF2": 0.1, "PBEsol": 0.2}}, {"assignment": "Hf–O stretch of OH on Hf and In", "at": "O130", "share_percent": 48, "mixed_with": "In–O stretch of OH on Hf and In (28%)", "modes": 1, "harmonic_per_cm": {"r²SCAN+rVV10": 426, "rev-vdW-DF2": 404, "PBEsol": 427}, "harmonic_with_D_per_cm": 402, "bond_Å": {"r²SCAN+rVV10": 2.129, "rev-vdW-DF2": 2.143, "PBEsol": 2.116}, "force_constant_eV_per_Å2": 6.9}, {"assignment": "symmetric In–O stretch of OH on three In", "at": "O129", "share_percent": 61, "mixed_with": "In–O stretch of OH on Hf and In (18%)", "coupling_percent": 6, "modes": 1, "harmonic_per_cm": {"r²SCAN+rVV10": 396, "rev-vdW-DF2": 386, "PBEsol": 395}, "harmonic_with_D_per_cm": 382, "bond_Å": {"r²SCAN+rVV10": 2.281, "rev-vdW-DF2": 2.289, "PBEsol": 2.277}, "force_constant_eV_per_Å2": 2.6}, {"assignment": "In–O stretch of OH on Hf and In", "at": "O130", "share_percent": 40, "mixed_with": "symmetric In–O stretch of OH on three In (36%)", "coupling_percent": 4, "modes": 1, "harmonic_per_cm": {"r²SCAN+rVV10": 393, "rev-vdW-DF2": 376, "PBEsol": 387}, "harmonic_with_D_per_cm": 384, "bond_Å": {"r²SCAN+rVV10": 2.178, "rev-vdW-DF2": 2.197, "PBEsol": 2.18}, "force_constant_eV_per_Å2": 5.6}, {"assignment": "antisymmetric Hf–Cl stretch of Cl on Hf", "at": "Cl143", "share_percent": 45, "mixed_with": "antisymmetric In–O stretch of O on Hf and three In (27%)", "coupling_percent": 5, "modes": 1, "harmonic_per_cm": {"r²SCAN+rVV10": 372, "rev-vdW-DF2": 360, "PBEsol": 372}, "harmonic_with_D_per_cm": 357, "normal_intensity_km_per_mol": {"r²SCAN+rVV10": 0.0, "rev-vdW-DF2": 0.0, "PBEsol": 2.1}, "bond_Å": {"r²SCAN+rVV10": 2.353, "rev-vdW-DF2": 2.359, "PBEsol": 2.344}, "force_constant_eV_per_Å2": 12.9}, {"assignment": "symmetric Hf–Cl stretch of Cl on Hf", "at": "Cl142", "share_percent": 68, "mixed_with": "antisymmetric In–O stretch of OH on three In (23%)", "coupling_percent": 8, "modes": 1, "harmonic_per_cm": {"r²SCAN+rVV10": 332, "rev-vdW-DF2": 323, "PBEsol": 325}, "harmonic_with_D_per_cm": 327, "bond_Å": {"r²SCAN+rVV10": 2.402, "rev-vdW-DF2": 2.407, "PBEsol": 2.405}, "force_constant_eV_per_Å2": 10.0}, {"assignment": "antisymmetric Hf–Cl stretch of Cl on Hf", "at": "Cl141", "share_percent": 60, "mixed_with": "antisymmetric In–O stretch of OH on three In (37%)", "coupling_percent": 10, "modes": 1, "harmonic_per_cm": {"r²SCAN+rVV10": 301, "rev-vdW-DF2": 292, "PBEsol": 293}, "harmonic_with_D_per_cm": 298, "normal_intensity_km_per_mol": {"r²SCAN+rVV10": 1.2, "rev-vdW-DF2": 1.0, "PBEsol": 0.8}, "bond_Å": {"r²SCAN+rVV10": 2.426, "rev-vdW-DF2": 2.435, "PBEsol": 2.429}, "force_constant_eV_per_Å2": 8.0}], "strongest_left_out_for_their_coupling": ["antisymmetric In–O stretch of OH on three In", "symmetric In–O stretch of OH on three In", "antisymmetric In–O stretch of O on Hf and three In"], "agreement": "rev-vdW-DF2's wavenumbers lie a mean 3.2% below r²SCAN+rVV10's, and it agrees on the order of 28 of 28 pairs of bands 20 to 200 cm⁻¹ apart. PBEsol's wavenumbers lie a mean 1.3% below r²SCAN+rVV10's, and it agrees on the order of 28 of 28 pairs of bands 20 to 200 cm⁻¹ apart.", "positions_Å": "In105 5.39 9.41 12.89; In108 7.19 12.37 12.98; In115 3.78 12.63 13.14; O127 7.16 14.34 14.15; O128 5.64 11.32 14.18; O129 8.87 11.40 14.13; O130 3.37 12.22 15.24; H133 6.97 14.31 15.11; H134 8.74 11.44 15.09; H138 3.05 13.03 15.65; Hf139 5.19 11.47 16.06; Cl141 7.42 10.89 16.83; Cl142 5.42 13.68 16.98; Cl143 4.08 9.61 16.96"}, "difference_spectrum": {"about": "r²SCAN+rVV10's harmonic spectrum of the moving groups alone, after the step less before, for a field along the normal, with Gaussian lines 20 cm⁻¹ wide at half height. These are its largest peaks above 950 cm⁻¹ that come from the bands given, each as the km/mol of one line of the same height. A band that only shifts makes a loss beside a gain, though one of the two can be too low or too weak to be listed. Gases aren't included. Nor are any groups that were held, whose intensities can change by as much or more, as an adsorbate screens or turns them.", "peaks": [{"per_cm": 3785, "mostly": "O–H stretch of OH on three In"}, {"per_cm": 3757, "mostly": "O–H stretch of OH on Hf and In"}, {"per_cm": 3647, "mostly": "O–H stretch of weakly hydrogen-bonded OH on three In"}, {"per_cm": 3561, "mostly": "O–H stretch of hydrogen-bonded OH on three In"}], "held_groups": "By PBEsol's forces in fields of ±0.1 V/Å, and with each bond as a local mode, the held bonds' stretches' summed normal intensity goes from 27 to 34 km/mol for 2 O–H."}, "notes_on_the_results": {"doubts": ["rev-vdW-DF2's force constants after the step are noisy, as two that should be equal differ by 0.6 eV/Å²."]}, "run_times": ["r²SCAN+rVV10 relaxation in VASP, after a rough warm-up in PBEsol, 2 runs (138 to 141 atoms): 2,932 to 4,076 s each on 32 vCPUs (Intel Xeon).", "r²SCAN+rVV10 force constants and dipole derivatives by finite differences in VASP, after a rough warm-up in PBEsol, 11 runs (138 to 141 atoms): 4,826 to 17,199 s each on 32 vCPUs (AMD EPYC, Intel Xeon).", "rev-vdW-DF2 relaxation in VASP, after a rough warm-up in PBEsol, 2 runs (138 to 141 atoms): 2,142 to 2,524 s each on 32 vCPUs (AMD EPYC).", "rev-vdW-DF2 force constants and dipole derivatives by finite differences in VASP, after a rough warm-up in PBEsol, 8 runs (138 to 141 atoms): 2,455 to 6,346 s each on 32 vCPUs (AMD EPYC, Intel Xeon).", "PBEsol relaxation in VASP, after a rough warm-up in PBEsol, 2 runs (138 to 141 atoms): 2,045 to 3,126 s each on 32 vCPUs (AMD EPYC).", "PBEsol force constants and dipole derivatives by finite differences in VASP, after a rough warm-up in PBEsol, 6 runs (138 to 141 atoms): 1,145 to 6,050 s each on 32 vCPUs (AMD EPYC).", "PBEsol Born charges by perturbation theory in VASP, after a rough warm-up in PBEsol, 2 runs (138 to 141 atoms): 11,883 to 12,395 s each on 32 vCPUs (AMD EPYC).", "PBEsol forces in two fields along the normal in VASP, after a rough warm-up in PBEsol, 2 runs (138 to 141 atoms): 601 to 706 s each on 32 vCPUs (AMD EPYC)."]}